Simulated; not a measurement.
{"formula": "Y4SbTe3", "space_group": "I4/mmm", "property": "relaxed structure and formation energy", "method": {"name": "r²SCAN+rVV10", "program": "dft"}, "notes": ["A learned potential took the relaxation's first steps, and DFT finished it. No distortion of lower symmetry was looked for, except any that an order of spins or orbitals brings, so the crystal may be unstable against one.", "The values with spin–orbit coupling rest on a further run, with no atom moved. All the others leave it out.", "The hull is built from a list of measured and predicted phases of these elements, in the same method. Most of those were relaxed by a learned potential and then loosely by DFT, which in a few left the potential's cell as it was.", "In our tests the cohesive energies of 22 transition metals missed by 0.4 eV per atom on average, and a compound carries its elements' errors in proportion.", "The states at the Fermi level are averaged over about 0.1 eV.", "A label such as Y1 counts that element's sites, in the structure's order.", "The formation energy is relative to hcp Y (ferromagnetic in r²SCAN+rVV10, unlike the real metal; the moments lower that metal by about 40 meV per Y atom), rhombohedral Sb and trigonal Te."], "values": {"formation_energy_eV_per_atom": -1.54, "energy_above_hull_meV_per_atom": 12, "cohesive_energy_eV_per_atom": 5.0, "band_gap_eV": 0.0, "states_at_fermi_level_per_eV_per_atom": 0.49, "unenhanced_sommerfeld_coefficient_mJ_per_K2_per_mol_of_atoms": 1.16, "density_g_per_cm3": 6.14, "volume_Å3_per_atom": 29.08, "magnetic_order": "none", "formation_energy_with_spin_orbit_eV_per_atom": -1.533, "band_gap_with_spin_orbit_eV": 0.0, "states_at_fermi_level_with_spin_orbit_per_eV_per_atom": 0.49, "dimensions_of_bonding": 3, "is_polar": false, "nearest_neighbours_Å": {"Y–Sb": 3.0, "Y–Te": 3.07}, "neighbours": {"Y1": "2 Sb at 3.07 Å and 4 Te (2 at 3.07 and 2 at 3.08 Å)", "Y2": "1 Sb at 3.00 Å and 5 Te (4 at 3.07 and 1 at 3.16 Å)", "Sb": "6 Y (2 at 3.00 and 4 at 3.07 Å) [octahedron]", "Te1": "6 Y (4 at 3.07 and 2 at 3.16 Å)", "Te2": "6 Y (4 at 3.07 and 2 at 3.08 Å)"}, "lowest_mixture_of_other_formulas": [{"formula": "YTe", "space_group": "P6_3/mmc", "share_of_atoms": 0.5, "formation_energy_eV_per_atom": -1.578, "structure_is_by_analogy": true}, {"formula": "Y2SbTe", "space_group": "R-3m", "share_of_atoms": 0.5, "formation_energy_eV_per_atom": -1.527, "structure_is_by_analogy": true}], "energy_above_that_mixture_meV_per_atom": 12}, "structure": {"cell": {"a": 6.146, "c": 12.316}, "sites": [["Y", "4c", 0, 0.5, 0], ["Y", "4e", 0, 0, 0.2438], ["Sb", "2a", 0, 0, 0], ["Te", "2b", 0, 0, 0.5], ["Te", "4d", 0, 0.5, 0.25]], "relaxed_in": "r²SCAN+rVV10", "before_relaxation": {"source": "a calculated one from the Alexandria database", "space_group": "I4/mmm", "cell": {"a": 6.173, "c": 12.399}, "sites": [["Y", "4c", 0, 0.5, 0], ["Y", "4e", 0, 0, 0.2431], ["Sb", "2a", 0, 0, 0], ["Te", "2b", 0, 0, 0.5], ["Te", "4d", 0, 0.5, 0.25]]}}, "notes_on_the_results": {"notes": ["Through its 4 Te, Y1 shares edges with 4 Y, and corners with 12 Y (Y–Te–Y 89 to 180°). Through its 5 Te, Y2 shares edges with 8 Y, and corners with 9 Y (Y–Te–Y 89 to 180°). That count leaves out Sb.", "The YTe in the mixture lies 35 meV per atom below a measured form, which is in space group Fm-3m (COD 9008769).", "Another structure of this formula, one from Alexandria in space group Pm-3m, lies 1 meV per atom above the crystal, which counts as a tie, and has nearly the same volume.", "No lower state came from starting with parallel spins."], "on_the_method": {"known_error": "On compounds with a large volume per atom in our tests, it missed measured formation enthalpies by 0.06 eV per atom and volumes by 1.7% on average. Its competing phases and elements may have used any of our builds. Put on one zero, their energies agreed within 0.13 meV per atom in nine of ten, but about one magnetic run in fifty ended in another state."}}, "run_times": {"relaxation_and_ground_state": ["The learned potential PET-MAD, first guess at the structure, which DFT may not use (8 atoms): 16 s on 4 vCPUs (AMD EPYC).", "r²SCAN+rVV10 single point, 5 runs (8 atoms): from 7 s (147 k-points, light settings) to 17 s (392 k-points) on 4 vCPUs (AMD EPYC), summing to 55 s.", "r²SCAN+rVV10 relaxation, 2 runs (8 atoms, 4 steps): 7 s (200 k-points) and 10 s (392 k-points) on 16 vCPUs (AMD EPYC).", "r²SCAN+rVV10 single point with band energies (8 atoms, 200 k-points, bands at 112 k-points): 11 s on 16 vCPUs (AMD EPYC).", "r²SCAN+rVV10 single point with density of states (8 atoms, 75 k-points, 600-point k-mesh for the density of states): 14 s on 4 vCPUs (AMD EPYC).", "r²SCAN+rVV10+SOC single point with density of states (8 atoms, 75 k-points, 600-point k-mesh for the density of states): 19 s on 16 vCPUs (AMD EPYC).", "Together these used 18 vCPU-minutes."]}}